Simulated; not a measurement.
{"formula": "AgIO4", "space_group": "I4_1/a", "property": "relaxed structure and formation energy", "method": {"name": "r²SCAN", "program": "our DFT code", "known_error": "On oxides and halides in our tests, it missed measured formation enthalpies by 0.07 eV per atom and volumes by 1% on average. Its competing phases and elements may have used any of our builds. Put on one zero, their energies agreed within 0.13 meV per atom in nine of ten, but about one magnetic run in fifty ended in another state."}, "notes": ["A learned potential took the relaxation's first steps, and DFT finished it. No distortion of lower symmetry was looked for, except any that an order of spins or orbitals brings, so the crystal may be unstable against one.", "The values with spin–orbit coupling rest on a further run, with no atom moved. All the others leave it out. In our tests on six compounds, our DFT code and VASP differed by 0.01 eV per atom on average in the coupling's effect on the formation energy.", "The hull is built from a list of measured and predicted phases of these elements, in the same method. Most of those were relaxed by a learned potential and then loosely by DFT, which in a few left the potential's cell as it was.", "In our tests the cohesive energies of 22 transition metals missed by 0.4 eV per atom on average, and a compound carries its elements' errors in proportion.", "The formation energy is relative to fcc Ag, solid I₂ and O₂ molecules.", "A real form can lie above another if it is made at high pressure or temperature. DFT can also misrank two forms, as r²SCAN puts rutile above anatase, and hcp Co above bcc.", "r²SCAN puts Cu's and Ag's filled d levels too high, so such a compound's gap is typically 0.8 to 1.5 eV too narrow, and can close."], "caution": "Some of these results are doubtful; see the notes after them.", "values": {"formation_energy_eV_per_atom": -0.124, "energy_above_hull_meV_per_atom": 147, "cohesive_energy_eV_per_atom": 2.71, "band_gap_eV": 0.45, "gap_is_direct": false, "least_direct_gap_eV": 0.75, "density_g_per_cm3": 5.82, "volume_Å3_per_atom": 14.21, "magnetic_order": "none", "formation_energy_with_spin_orbit_eV_per_atom": -0.11, "band_gap_with_spin_orbit_eV": 0.41, "least_direct_gap_with_spin_orbit_eV": 0.6, "dimensions_of_bonding": 3, "is_polar": false, "nearest_neighbours_Å": {"I–O": 1.79, "Ag–O": 2.54}, "neighbours": {"Ag": "8 O (4 at 2.54 and 4 at 2.57 Å) [AgO₈ triangular dodecahedron]", "I": "4 O at 1.79 Å [IO₄ tetrahedron, angles 107 to 114°]", "O": "1 I at 1.79 Å and 2 Ag at 2.54 and 2.57 Å"}, "shortest_distances_of_other_pairs_Å": {"Ag–Ag": 4.0}, "lowest_mixture_of_other_formulas": [{"formula": "AgIO3", "space_group": "Pbca", "share_of_atoms": 0.833, "formation_energy_eV_per_atom": -0.319, "structure_is_from": "the Materials Project"}, {"formula": "O2", "space_group": "C2/m", "share_of_atoms": 0.167, "formation_energy_eV_per_atom": -0.028, "structure_is_from": "the Materials Project"}], "energy_above_that_mixture_meV_per_atom": 147}, "measured": ["Measured: band gap 1.69 eV (direct).", "Measured: density 5.57 g/cm³.", "Measured: optical gap 1.69 eV (powder, direct, UV-vis diffuse reflectance).", "Measured: volume 14.51 Å³/atom (diffraction)."], "structure": {"origin_choice": 2, "cell": {"a": 5.359, "c": 11.878}, "sites": [["Ag", "4a", 0, 0.25, 0.125], ["I", "4b", 0, 0.25, 0.625], ["O", "16f", 0.1499, 0.0125, 0.7071]], "relaxed_in": "r²SCAN", "before_relaxation": {"source": "a calculated one from the Materials Project", "space_group": "I4_1/a", "origin_choice": 2, "cell": {"a": 5.45, "c": 12.131}, "sites": [["Ag", "4a", 0, 0.25, 0.125], ["I", "4b", 0, 0.25, 0.625], ["O", "16f", 0.1475, 0.012, 0.7065]]}}, "notes_on_the_results": {"notes": ["With a gap as narrow as this crystal's, r²SCAN can put the wrong valley lowest, as it does in Ge.", "Through its 8 O, Ag shares edges with 4 Ag, and corners with 8 I. Through its 4 O, I shares corners with 8 Ag.", "Another structure of this formula, one built by analogy with a form of CuIO₄, in space group Pnma, lies 28 meV per atom below the crystal. That structure has a formation energy of −0.152 eV per atom and 16.2 Å³ per atom, and is listed with 24 atoms in its primitive cell. On its own mesh of k-points, that structure's gap is 1.1 eV in r²SCAN.", "The relaxed crystal is itself among the listed phases, one from the Materials Project, and the Materials Project or the COD lists a sample in its space group.", "No lower state came from starting with parallel or opposed spins.", "The band gap is indirect, from a point near k = (0.44, 0.08, 0) to Γ. The least direct gap lies at Γ. Here k is in the reciprocal axes of the conventional cell."]}, "run_times": {"relaxation_and_ground_state": ["Our DFT code, r²SCAN single point, 5 runs (12 atoms): from 6 s (75 k-points, light settings) to 12 s (256 k-points) on 4 vCPUs (AMD EPYC), summing to 44 s.", "Our DFT code, r²SCAN relaxation, 2 runs (12 atoms): 9 s (128 k-points, 6 steps) and 9 s (245 k-points, 2 steps) on 16 vCPUs (AMD EPYC).", "Our DFT code, r²SCAN single point with band energies (12 atoms, 128 k-points, bands at 98 k-points): 6 s on 16 vCPUs (AMD EPYC).", "Our DFT code, r²SCAN single point with band energies, 2 runs (12 atoms, 128 k-points): 11 s (bands at 21 k-points) and 11 s (bands at 15 k-points) on 4 vCPUs (AMD EPYC).", "Our DFT code, r²SCAN+SOC single point with band energies (12 atoms, 75 k-points, bands at 10 k-points): 18 s on 16 vCPUs (Intel Xeon).", "Together these used 16 vCPU-minutes."]}}